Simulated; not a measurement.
{"formula": "Cs2SbH", "space_group": "Pnma", "property": "refractive index and optical absorption", "method": {"name": "r²SCAN+rVV10 by independent particles, moved to HSE06's gap, without excitons, local fields, phonons or spin–orbit coupling", "program": "dft", "known_error": "In our tests on 54 crystals with direct gaps over 1.2 eV, it missed the refractive index measured below the gap by 3% on average, while Abbe numbers were about a quarter too high, and absorption near the edge was often only half the measured."}, "notes": ["If p, d or f levels of Sb form a band edge, spin–orbit coupling mixes them, which can brighten a weak or forbidden transition, though not one that parity forbids, and can shrink the spread between polarisations.", "The onsets share the error of HSE06's gap. In our tests on 150 semiconductors to which it gave 1 to 4 eV, HSE06 missed the measured gap by 0.3 eV on average, and was up to about 1 eV too narrow in ionic ones.", "The remaining notes are on the crystal's structure and ground state.", "The gap in r²SCAN+rVV10 is typically 20 to 30% too narrow, by our tests."], "caution": "Some of these results are doubtful; see the notes after them.", "values": {"refractive_index_at_long_wavelengths": 2.02, "electronic_permittivity": 4.07, "refractive_index_at_589_nm": 2.4, "refractive_index_at_589_nm_by_polarisation": {"along a": 2.37, "along b": 2.49, "along c": 2.33}, "birefringence_at_long_wavelengths": 0.054, "birefringence_at_589_nm": 0.161, "abbe_number": null, "onset_of_direct_absorption_at_1_per_μm_eV": 2.11, "onset_above_band_gap_eV": 0.37, "onset_of_direct_absorption_at_10_per_μm_eV": 2.53, "direct_absorption_at_589_nm_per_μm": 0.98, "efficiency_of_an_ideal_solar_cell_0.5_μm_thick_by_direct_absorption_percent": 16.8}, "structure": {"cell": {"a": 12.713, "b": 9.281, "c": 6.338}, "sites": [["Cs", "8d", 0.1281, 0.0007, 0.2259], ["Sb", "4c", 0.3777, 0.25, 0.2277], ["H", "4c", 0.2807, 0.25, 0.4217]], "relaxed_in": "r²SCAN+rVV10", "starting_structure": "a guess, made by putting other elements into another crystal's structure, and relaxing or resizing it with learned potentials"}, "ground_state": {"method": "r²SCAN+rVV10", "program": "dft", "energy_above_hull_meV_per_atom": 4, "magnetic_order": "none"}, "notes_on_the_results": {"notes": ["Every transition is moved up by 0.48 eV, which makes the least direct gap 1.83 eV, as in HSE06. The band gap in HSE06 is 1.73 eV, and without phonons nothing is absorbed between the two.", "The transition across r²SCAN+rVV10's least direct gap, at Γ, is forbidden or nearly so: its Kane energy 2|p|²/m is under 0.01 eV. The first transition at that point whose mean Kane energy is 1 eV or more lies 0.36 eV higher.", "Some polarisation reaches 1 per μm at 2.05 eV, and at 2.18 eV all of them do, a spread of 0.13 eV. By axis, it is first reached at 2.05 eV along a, 2.18 eV along b and 2.16 eV along c.", "Up to 9 eV, the mean ε₂, smoothed by 0.1 eV, has peaks of 3.1 at 2.8 eV, 6.0 at 4.1 eV and 4.7 at 6.0 eV.", "Light of 589 nm lies above the direct gap, so the index there is the real part of a complex one, which we haven't tested and which can change fast with the wavelength. The mean index rises by 0.3573 from 656 to 486 nm, for an Abbe number of 3.9, which doesn't count, since the crystal absorbs at or near those wavelengths.", "Sunlight (AM1.5G) offers 21.5 mA/cm² above the band gap of 1.73 eV, of which a film 500 nm thick on a mirror, with no reflection at its front, absorbs 12.8 by direct transitions. With only the radiative loss of a perfect absorber with that gap, a film's efficiency would be 16.8%.", "Spin–orbit coupling, which is left out, narrows the least direct gap by 0.06 eV, and may move the onsets by as much."]}, "run_times": {"this_property": ["HSE06 single point with band energies (16 atoms, 18 k-points, bands at 8 k-points): 27 s on 32 vCPUs (Intel Xeon).", "r²SCAN+rVV10 single point with independent-particle optics (16 atoms, 45 k-points, 190 bands, k·p interpolation between the k-points): 80 s on 4 vCPUs (AMD EPYC).", "r²SCAN+rVV10 single point with independent-particle optics (16 atoms, 45 k-points, 1 k-point for the optics, 31 empty bands): 19 s on 16 vCPUs (Intel Xeon).", "Together these used 25 vCPU-minutes."]}}